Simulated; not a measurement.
{"material": "amorphous Ga₀.₈Y₀.₂O₁.₅ on 4H-SiC", "family": "amorphous insulators on GaN and silicon carbide", "design": {"channel": "4H-SiC", "host": "Ga", "guest": "Y", "share": 0.2, "nitrogen": 0}, "what": "one periodic stack of amorphous Ga₀.₈Y₀.₂O₁.₅ and 4H-SiC(0001), with two interfaces", "formula": "Ga35Y9C120H24O78Si120", "method": "Quenched from the melt with the learned potential PET-MAD, and partly relaxed in r²SCAN with the channel's inner planes held. The barriers use this stack's line-up, HSE06 edges for the channel, and dielectric-dependent PBE0 edges for the vibrating glass. The channel is two mirrored halves, whose backs are capped with hydrogen and face each other across a gap.", "check_against_measurements": {"summary": "Barriers for holes were compared with 18 photoemission values from three groups, mostly of simple oxides on GaN. A change of insulator within one group's values was 0.63 eV off, against 1.03 eV for predicting no change, but among the metal oxides alone it was hardly better than predicting no change. Barriers for electrons failed the same check (1.6 eV off, no better than no change), and oxynitrides, the interface's own dipole and the other properties are unchecked.", "properties": {"barrier for holes": {"bar": "missed, with an error in a change of 0.63 eV, where 0.5 was allowed and predicting no change gives 1.03", "least_change_taken_as_resolved": "0.65 eV"}}, "failed": {"barrier for electrons": "an error in a change of 1.63 eV, against a bar of 0.50 and 1.60 for predicting no change"}}, "known_limit": "Against 12 measured cases on GaN and SiC, ten of this method's conduction edges were within about 0.8 eV, as often high as low. MgO's was about 3 eV too low, and that of an oxide of Al and Ti 1.5 eV too high. So a change in the barrier for electrons between insulators was no better than predicting none.", "caveats": ["By our own rule, a cell is partly crystallised if its cations' strongest Bragg peak is over half a perfect crystal's. Glassy ones have 0.15 to 0.4 of it, and some lie between.", "The hybrid's gaps of these glasses can miss those of real films by about 2 eV either way. Silica's is 9.9 eV against a measured 8.9 (Afanas'ev and Stesmans, 2000), and MgO's barriers on GaN are 2.3 eV for holes and 0.1 for electrons, against a measured 1.2 and 2.8 (Supardan and colleagues, 2019)."], "quench_ps": 13.8, "partly_crystallised": false, "strongest_bragg_peak_of_the_cations": 0.238, "barriers_ev": {"electrons": -0.714, "holes": 2.483}, "r2scan_gap_at_one_k_point_ev": 2.045, "largest_force_left_ev_angstrom": 0.112, "structure_from_learned_potential": {"lattice_angstrom": [[9.228, 5.328, 0.0], [-9.228, 5.328, 0.0], [0.0, 0.0, 45.542]], "sites_fractional": [["Si", 0.0042, 0.5004, 0.6041], ["Si", 0.1674, 0.8347, 0.6024], ["Si", 0.002, 0.9989, 0.5996], ["Si", 0.1708, 0.3344, 0.6017], ["Si", 0.3359, 0.6681, 0.6042], ["Si", 0.3379, 0.1719, 0.6029], ["Si", 0.5133, 0.5042, 0.6015], ["Si", 0.6695, 0.8364, 0.6019], ["Si", 0.4991, 0.0001, 0.6033], ["Si", 0.672, 0.3354, 0.6023], ["Si", 0.8363, 0.6679, 0.5996], ["Si", 0.8409, 0.168, 0.6006], ["C", 0.1693, 0.6678, 0.5894], ["C", 0.3344, 0.0022, 0.5888], ["C", 0.1694, 0.1678, 0.5879], ["C", 0.3398, 0.5017, 0.5897], ["C", 0.5006, 0.8343, 0.5889], ["C", 0.5054, 0.3345, 0.5879], ["C", 0.6716, 0.6712, 0.587], ["C", 0.8365, 0.0009, 0.587], ["C", 0.6703, 0.1669, 0.5893], ["C", 0.8375, 0.5006, 0.5882], ["C", 0.0025, 0.8337, 0.5871], ["C", 0.0055, 0.3364, 0.588], ["Si", 0.1672, 0.6668, 0.5473], ["Si", 0.3335, 0.0003, 0.5471], ["Si", 0.1672, 0.167, 0.5464], ["Si", 0.3344, 0.5005, 0.5472], ["Si", 0.4994, 0.8333, 0.5471], ["Si", 0.5008, 0.3333, 0.5466], ["Si", 0.667, 0.6674, 0.5461], ["Si", 0.8336, 0.0, 0.546], ["Si", 0.6669, 0.1665, 0.547], ["Si", 0.8341, 0.4997, 0.5467], ["Si", 0.0005, 0.8334, 0.5459], ["Si", 0.0011, 0.3343, 0.5466], ["C", 0.1667, 0.5, 0.5327], ["C", 0.3333, 0.8333, 0.5327], ["C", 0.1667, 1.0, 0.5327], ["C", 0.3333, 0.3333, 0.5327], ["C", 0.5, 0.6667, 0.5327], ["C", 0.5, 0.1667, 0.5327], ["C", 0.6667, 0.5, 0.5327], ["C", 0.8333, 0.8333, 0.5327], ["C", 0.6667, 1.0, 0.5327], ["C", 0.8333, 0.3333, 0.5327], ["C", 0.0, 0.6667, 0.5327], ["C", 0.0, 0.1667, 0.5327], ["Si", 0.1667, 0.5, 0.4912], ["Si", 0.3333, 0.8333, 0.4912], ["Si", 0.1667, 1.0, 0.4912], ["Si", 0.3333, 0.3333, 0.4912], ["Si", 0.5, 0.6667, 0.4912], ["Si", 0.5, 0.1667, 0.4912], ["Si", 0.6667, 0.5, 0.4912], ["Si", 0.8333, 0.8333, 0.4912], ["Si", 0.6667, 1.0, 0.4912], ["Si", 0.8333, 0.3333, 0.4912], ["Si", 0.0, 0.6667, 0.4912], ["Si", 0.0, 0.1667, 0.4912], ["C", 0.1667, 0.6667, 0.4773], ["C", 0.3333, 0.0, 0.4773], ["C", 0.1667, 0.1667, 0.4773], ["C", 0.3333, 0.5, 0.4773], ["C", 0.5, 0.8333, 0.4773], ["C", 0.5, 0.3333, 0.4773], ["C", 0.6667, 0.6667, 0.4773], ["C", 0.8333, 0.0, 0.4773], ["C", 0.6667, 0.1667, 0.4773], ["C", 0.8333, 0.5, 0.4773], ["C", 0.0, 0.8333, 0.4773], ["C", 0.0, 0.3333, 0.4773], ["Si", 0.1667, 0.6667, 0.4359], ["Si", 0.3333, 0.0, 0.4359], ["Si", 0.1667, 0.1667, 0.4359], ["Si", 0.3333, 0.5, 0.4359], ["Si", 0.5, 0.8333, 0.4359], ["Si", 0.5, 0.3333, 0.4359], ["Si", 0.6667, 0.6667, 0.4359], ["Si", 0.8333, 0.0, 0.4359], ["Si", 0.6667, 0.1667, 0.4359], ["Si", 0.8333, 0.5, 0.4359], ["Si", 0.0, 0.8333, 0.4359], ["Si", 0.0, 0.3333, 0.4359], ["C", 1.0, 0.5, 0.4222], ["C", 0.1667, 0.8333, 0.4222], ["C", 0.0, 0.0, 0.4222], ["C", 0.1667, 0.3333, 0.4222], ["C", 0.3333, 0.6667, 0.4222], ["C", 0.3333, 0.1667, 0.4222], ["C", 0.5, 0.5, 0.4222], ["C", 0.6667, 0.8333, 0.4222], ["C", 0.5, 1.0, 0.4222], ["C", 0.6667, 0.3333, 0.4222], ["C", 0.8333, 0.6667, 0.4222], ["C", 0.8333, 0.1667, 0.4222], ["Si", 1.0, 0.5, 0.3806], ["Si", 0.1667, 0.8333, 0.3806], ["Si", 0.0, 0.0, 0.3806], ["Si", 0.1667, 0.3333, 0.3806], ["Si", 0.3333, 0.6667, 0.3806], ["Si", 0.3333, 0.1667, 0.3806], ["Si", 0.5, 0.5, 0.3806], ["Si", 0.6667, 0.8333, 0.3806], ["Si", 0.5, 1.0, 0.3806], ["Si", 0.6667, 0.3333, 0.3806], ["Si", 0.8333, 0.6667, 0.3806], ["Si", 0.8333, 0.1667, 0.3806], ["C", 0.1667, 0.6667, 0.3667], ["C", 0.3333, 0.0, 0.3667], ["C", 0.1667, 0.1667, 0.3667], ["C", 0.3333, 0.5, 0.3667], ["C", 0.5, 0.8333, 0.3667], ["C", 0.5, 0.3333, 0.3667], ["C", 0.6667, 0.6667, 0.3667], ["C", 0.8333, 0.0, 0.3667], ["C", 0.6667, 0.1667, 0.3667], ["C", 0.8333, 0.5, 0.3667], ["C", 0.0, 0.8333, 0.3667], ["C", 0.0, 0.3333, 0.3667], ["H", 0.1667, 0.6667, 0.3432], ["H", 0.3333, 0.0, 0.3432], ["H", 0.1667, 0.1667, 0.3432], ["H", 0.3333, 0.5, 0.3432], ["H", 0.5, 0.8333, 0.3432], ["H", 0.5, 0.3333, 0.3432], ["H", 0.6667, 0.6667, 0.3432], ["H", 0.8333, 0.0, 0.3432], ["H", 0.6667, 0.1667, 0.3432], ["H", 0.8333, 0.5, 0.3432], ["H", 0.0, 0.8333, 0.3432], ["H", 0.0, 0.3333, 0.3432], ["Si", 0.9994, 0.5014, 0.9983], ["Si", 0.1688, 0.8377, 0.9977], ["Si", 0.9983, 0.0014, 0.0012], ["Si", 0.1647, 0.3339, 0.0016], ["Si", 0.3322, 0.6656, 0.9985], ["Si", 0.3324, 0.1679, 0.9993], ["Si", 0.5009, 0.5027, 0.9987], ["Si", 0.6672, 0.8359, 1.0], ["Si", 0.4971, 0.9988, 0.0018], ["Si", 0.6651, 0.3328, 0.9999], ["Si", 0.8318, 0.6658, 0.0004], ["Si", 0.8341, 0.1694, 0.0018], ["C", 0.1673, 0.6694, 0.012], ["C", 0.3314, 0.0012, 0.0139], ["C", 0.1659, 0.1669, 0.0141], ["C", 0.3348, 0.5018, 0.0132], ["C", 0.4982, 0.8314, 0.0135], ["C", 0.4996, 0.3357, 0.0127], ["C", 0.6659, 0.6676, 0.0137], ["C", 0.8327, 0.0012, 0.0147], ["C", 0.6646, 0.1673, 0.0145], ["C", 0.8321, 0.4995, 0.0132], ["C", 0.0004, 0.8335, 0.013], ["C", 0.9999, 0.3369, 0.0145], ["Si", 0.1669, 0.6674, 0.0544], ["Si", 0.3325, 1.0, 0.0552], ["Si", 0.1665, 0.1665, 0.0554], ["Si", 0.3342, 0.5009, 0.055], ["Si", 0.4994, 0.8325, 0.0552], ["Si", 0.4999, 0.3339, 0.0548], ["Si", 0.6663, 0.6666, 0.0552], ["Si", 0.8332, 1.0, 0.0557], ["Si", 0.6662, 0.1671, 0.0556], ["Si", 0.8332, 0.4998, 0.055], ["Si", 0.0004, 0.8332, 0.0549], ["Si", 0.0, 0.3344, 0.0555], ["C", 0.1667, 0.5, 0.069], ["C", 0.3333, 0.8333, 0.069], ["C", 0.1667, 1.0, 0.069], ["C", 0.3333, 0.3333, 0.069], ["C", 0.5, 0.6667, 0.069], ["C", 0.5, 0.1667, 0.069], ["C", 0.6667, 0.5, 0.069], ["C", 0.8333, 0.8333, 0.069], ["C", 0.6667, 1.0, 0.069], ["C", 0.8333, 0.3333, 0.069], ["C", 0.0, 0.6667, 0.069], ["C", 0.0, 0.1667, 0.069], ["Si", 0.1667, 0.5, 0.1106], ["Si", 0.3333, 0.8333, 0.1106], ["Si", 0.1667, 1.0, 0.1106], ["Si", 0.3333, 0.3333, 0.1106], ["Si", 0.5, 0.6667, 0.1106], ["Si", 0.5, 0.1667, 0.1106], ["Si", 0.6667, 0.5, 0.1106], ["Si", 0.8333, 0.8333, 0.1106], ["Si", 0.6667, 1.0, 0.1106], ["Si", 0.8333, 0.3333, 0.1106], ["Si", 0.0, 0.6667, 0.1106], ["Si", 0.0, 0.1667, 0.1106], ["C", 0.1667, 0.6667, 0.1244], ["C", 0.3333, 0.0, 0.1244], ["C", 0.1667, 0.1667, 0.1244], ["C", 0.3333, 0.5, 0.1244], ["C", 0.5, 0.8333, 0.1244], ["C", 0.5, 0.3333, 0.1244], ["C", 0.6667, 0.6667, 0.1244], ["C", 0.8333, 0.0, 0.1244], ["C", 0.6667, 0.1667, 0.1244], ["C", 0.8333, 0.5, 0.1244], ["C", 0.0, 0.8333, 0.1244], ["C", 0.0, 0.3333, 0.1244], ["Si", 0.1667, 0.6667, 0.1659], ["Si", 0.3333, 0.0, 0.1659], ["Si", 0.1667, 0.1667, 0.1659], ["Si", 0.3333, 0.5, 0.1659], ["Si", 0.5, 0.8333, 0.1659], ["Si", 0.5, 0.3333, 0.1659], ["Si", 0.6667, 0.6667, 0.1659], ["Si", 0.8333, 0.0, 0.1659], ["Si", 0.6667, 0.1667, 0.1659], ["Si", 0.8333, 0.5, 0.1659], ["Si", 0.0, 0.8333, 0.1659], ["Si", 0.0, 0.3333, 0.1659], ["C", 1.0, 0.5, 0.1796], ["C", 0.1667, 0.8333, 0.1796], ["C", 0.0, 0.0, 0.1796], ["C", 0.1667, 0.3333, 0.1796], ["C", 0.3333, 0.6667, 0.1796], ["C", 0.3333, 0.1667, 0.1796], ["C", 0.5, 0.5, 0.1796], ["C", 0.6667, 0.8333, 0.1796], ["C", 0.5, 1.0, 0.1796], ["C", 0.6667, 0.3333, 0.1796], ["C", 0.8333, 0.6667, 0.1796], ["C", 0.8333, 0.1667, 0.1796], ["Si", 1.0, 0.5, 0.2211], ["Si", 0.1667, 0.8333, 0.2211], ["Si", 0.0, 0.0, 0.2211], ["Si", 0.1667, 0.3333, 0.2211], ["Si", 0.3333, 0.6667, 0.2211], ["Si", 0.3333, 0.1667, 0.2211], ["Si", 0.5, 0.5, 0.2211], ["Si", 0.6667, 0.8333, 0.2211], ["Si", 0.5, 1.0, 0.2211], ["Si", 0.6667, 0.3333, 0.2211], ["Si", 0.8333, 0.6667, 0.2211], ["Si", 0.8333, 0.1667, 0.2211], ["C", 0.1667, 0.6667, 0.235], ["C", 0.3333, 0.0, 0.235], ["C", 0.1667, 0.1667, 0.235], ["C", 0.3333, 0.5, 0.235], ["C", 0.5, 0.8333, 0.235], ["C", 0.5, 0.3333, 0.235], ["C", 0.6667, 0.6667, 0.235], ["C", 0.8333, 0.0, 0.235], ["C", 0.6667, 0.1667, 0.235], ["C", 0.8333, 0.5, 0.235], ["C", 0.0, 0.8333, 0.235], ["C", 0.0, 0.3333, 0.235], ["H", 0.1667, 0.6667, 0.2585], ["H", 0.3333, 0.0, 0.2585], ["H", 0.1667, 0.1667, 0.2585], ["H", 0.3333, 0.5, 0.2585], ["H", 0.5, 0.8333, 0.2585], ["H", 0.5, 0.3333, 0.2585], ["H", 0.6667, 0.6667, 0.2585], ["H", 0.8333, 0.0, 0.2585], ["H", 0.6667, 0.1667, 0.2585], ["H", 0.8333, 0.5, 0.2585], ["H", 0.0, 0.8333, 0.2585], ["H", 0.0, 0.3333, 0.2585], ["O", 0.5431, 0.1648, 0.862], ["O", 0.8845, 0.4291, 0.772], ["O", 0.4844, 0.5065, 0.7909], ["Ga", 0.8761, 0.1525, 0.717], ["Ga", 0.8509, 0.5907, 0.8263], ["Ga", 0.1073, 0.2207, 0.9357], ["O", 0.4982, 0.68, 0.6861], ["O", 0.2973, 0.1991, 0.862], ["Ga", 0.5725, 0.9113, 0.7628], ["O", 0.0041, 0.4909, 0.6393], ["O", 0.4128, 0.9228, 0.7729], ["O", 0.4128, 0.1641, 0.8059], ["Ga", 0.4071, 0.3025, 0.7795], ["Ga", 0.6997, 0.2121, 0.8862], ["O", 0.2713, 0.905, 0.8435], ["O", 0.3368, 0.663, 0.9616], ["O", 0.3396, 0.8531, 0.6992], ["Ga", 0.1895, 0.2513, 0.7218], ["Y", 0.3948, 0.8513, 0.9266], ["O", 0.3276, 0.1681, 0.9637], ["O", 0.4487, 0.7384, 0.7439], ["O", 0.5201, 0.4863, 0.8965], ["O", 0.796, 0.3913, 0.9053], ["O", 0.6753, 0.8378, 0.964], ["Ga", 0.4919, 0.6133, 0.725], ["O", 0.731, 0.0872, 0.749], ["O", 0.9653, 0.0229, 0.8617], ["Ga", 0.6698, 0.157, 0.9495], ["Ga", 0.1429, 0.1582, 0.8366], ["Ga", 0.9566, 0.8607, 0.7179], ["O", 0.5473, 0.5114, 0.6369], ["O", 0.9984, 0.993, 0.6366], ["O", 0.1491, 0.8376, 0.7851], ["Y", 0.0339, 0.4721, 0.9195], ["O", 0.1652, 0.3417, 0.9663], ["O", 0.8292, 0.1716, 0.9663], ["Ga", 0.6527, 0.6766, 0.782], ["Ga", 0.9814, 0.824, 0.6584], ["Ga", 0.3308, 0.4965, 0.8127], ["O", 0.6833, 0.3419, 0.6388], ["O", 0.6619, 0.3229, 0.9631], ["O", 0.9924, 0.9976, 0.9646], ["Ga", 0.1216, 0.7202, 0.8584], ["Y", 0.3178, 0.0163, 0.6719], ["Ga", 0.0332, 0.4575, 0.7997], ["O", 0.9559, 0.2473, 0.8003], ["O", 0.1299, 0.3062, 0.859], ["O", 0.4912, 0.0057, 0.6391], ["O", 0.8231, 0.6674, 0.9641], ["O", 0.3122, 0.9843, 0.9074], ["O", 0.6643, 0.6467, 0.7422], ["O", 0.0987, 0.9101, 0.6906], ["O", 0.0166, 0.0272, 0.8063], ["Ga", 0.4855, 0.2726, 0.715], ["Y", 0.6799, 0.1539, 0.6675], ["O", 0.612, 0.0707, 0.9141], ["O", 0.8111, 0.7562, 0.9115], ["Ga", 0.3196, 0.9616, 0.8022], ["O", 0.824, 0.7911, 0.6866], ["O", 0.9597, 0.235, 0.9163], ["O", 0.2255, 0.5612, 0.7928], ["O", 0.3342, 0.4414, 0.7153], ["Y", 0.6869, 0.4992, 0.9285], ["Ga", 0.3485, 0.0628, 0.8709], ["O", 0.0132, 0.5652, 0.8302], ["Ga", 0.715, 0.5069, 0.6606], ["Y", 0.7814, 0.518, 0.733], ["Ga", 0.9923, 0.4831, 0.6797], ["Ga", 0.6819, 0.8312, 0.6758], ["O", 0.804, 0.1624, 0.8615], ["O", 0.3065, 0.2028, 0.6971], ["O", 0.5568, 0.3348, 0.752], ["O", 0.1844, 0.8549, 0.9612], ["O", 0.0328, 0.1586, 0.6934], ["O", 0.2474, 0.4136, 0.9142], ["Ga", 0.595, 0.2377, 0.8241], ["Ga", 0.0084, 0.1561, 0.6545], ["O", 0.4792, 0.7122, 0.9097], ["Y", 0.3725, 0.3999, 0.6677], ["O", 0.676, 0.8469, 0.6368], ["O", 0.1519, 0.8411, 0.6382], ["O", 0.8409, 0.6697, 0.636], ["O", 0.5261, 0.1481, 0.6972], ["Ga", 0.9668, 0.1825, 0.8794], ["O", 0.2394, 0.2952, 0.806], ["O", 0.0348, 0.2527, 0.7438], ["O", 0.501, 0.0001, 0.9658], ["O", 0.6681, 0.132, 0.8066], ["O", 0.9539, 0.9609, 0.7505], ["O", 0.6978, 0.7974, 0.8566], ["O", 0.3926, 0.539, 0.8515], ["O", 0.5065, 0.5071, 0.9616], ["Ga", 0.8704, 0.8322, 0.8746], ["O", 0.1673, 0.3214, 0.6384], ["O", 0.5893, 0.4491, 0.693], ["O", 0.9777, 0.7245, 0.741], ["O", 0.1253, 0.0877, 0.9152], ["O", 0.9973, 0.5072, 0.963], ["Ga", 0.398, 0.5559, 0.9368], ["O", 0.1651, 0.6708, 0.8935], ["Ga", 0.3309, 0.7031, 0.6784], ["Ga", 0.8328, 0.8389, 0.9476], ["Ga", 0.2167, 0.0183, 0.9384], ["Y", 0.7887, 0.0107, 0.8255], ["O", 0.732, 0.0056, 0.6924], ["Ga", 0.7971, 0.2309, 0.7764], ["Y", 0.2397, 0.752, 0.7415], ["O", 0.8648, 0.3047, 0.6975], ["O", 0.8729, 0.5604, 0.6869], ["O", 0.9455, 0.7283, 0.8573], ["O", 0.8567, 0.1662, 0.6368], ["O", 0.342, 0.189, 0.6384], ["O", 0.1645, 0.5734, 0.6992], ["Ga", 0.9914, 0.8534, 0.7777], ["Ga", 0.3181, 0.3768, 0.8785], ["O", 0.6552, 0.8473, 0.7914], ["Ga", 0.5447, 0.6579, 0.8771], ["Ga", 0.0737, 0.1744, 0.7769], ["O", 0.3308, 0.6576, 0.6397], ["O", 0.6814, 0.429, 0.8286], ["O", 0.2423, 0.1905, 0.7565], ["O", 0.8282, 0.7023, 0.7971]]}, "structure_after_r2scan": {"lattice_angstrom": [[9.228, 5.328, 0.0], [-9.228, 5.328, 0.0], [0.0, 0.0, 45.542]], "sites_fractional": [["Si", 0.0016, 0.4991, 0.6039], ["Si", 0.1657, 0.8337, 0.6021], ["Si", 0.0001, 0.9978, 0.5996], ["Si", 0.168, 0.3328, 0.6014], ["Si", 0.3337, 0.6666, 0.6039], ["Si", 0.336, 0.1713, 0.6025], ["Si", 0.5108, 0.5032, 0.6014], ["Si", 0.6676, 0.8351, 0.6018], ["Si", 0.4967, 0.9984, 0.6031], ["Si", 0.6697, 0.3343, 0.6021], ["Si", 0.8343, 0.6663, 0.5995], ["Si", 0.8384, 0.1665, 0.6005], ["C", 0.1675, 0.6668, 0.5893], ["C", 0.3328, 0.0015, 0.5887], ["C", 0.1674, 0.1665, 0.5878], ["C", 0.3376, 0.5004, 0.5897], ["C", 0.4989, 0.833, 0.5889], ["C", 0.5037, 0.3339, 0.5878], ["C", 0.6699, 0.67, 0.5871], ["C", 0.8347, 0.9997, 0.587], ["C", 0.6681, 0.1656, 0.5893], ["C", 0.8356, 0.4995, 0.5881], ["C", 0.0006, 0.8325, 0.5871], ["C", 0.0031, 0.3352, 0.588], ["Si", 0.1669, 0.6666, 0.5473], ["Si", 0.3332, 0.0001, 0.547], ["Si", 0.1668, 0.1667, 0.5464], ["Si", 0.3341, 0.5001, 0.5471], ["Si", 0.4991, 0.833, 0.5471], ["Si", 0.5007, 0.3331, 0.5465], ["Si", 0.6669, 0.6672, 0.5461], ["Si", 0.8333, 0.9998, 0.546], ["Si", 0.6666, 0.1663, 0.547], ["Si", 0.8338, 0.4995, 0.5466], ["Si", 0.0001, 0.8331, 0.5459], ["Si", 0.0007, 0.3341, 0.5466], ["C", 0.1667, 0.5, 0.5327], ["C", 0.3333, 0.8333, 0.5327], ["C", 0.1667, 1.0, 0.5327], ["C", 0.3333, 0.3333, 0.5327], ["C", 0.5, 0.6667, 0.5327], ["C", 0.5, 0.1667, 0.5327], ["C", 0.6667, 0.5, 0.5327], ["C", 0.8333, 0.8333, 0.5327], ["C", 0.6667, 1.0, 0.5327], ["C", 0.8333, 0.3333, 0.5327], ["C", 0.0, 0.6667, 0.5327], ["C", 0.0, 0.1667, 0.5327], ["Si", 0.1667, 0.5, 0.4912], ["Si", 0.3333, 0.8333, 0.4912], ["Si", 0.1667, 1.0, 0.4912], ["Si", 0.3333, 0.3333, 0.4912], ["Si", 0.5, 0.6667, 0.4912], ["Si", 0.5, 0.1667, 0.4912], ["Si", 0.6667, 0.5, 0.4912], ["Si", 0.8333, 0.8333, 0.4912], ["Si", 0.6667, 1.0, 0.4912], ["Si", 0.8333, 0.3333, 0.4912], ["Si", 0.0, 0.6667, 0.4912], ["Si", 0.0, 0.1667, 0.4912], ["C", 0.1667, 0.6667, 0.4773], ["C", 0.3333, 0.0, 0.4773], ["C", 0.1667, 0.1667, 0.4773], ["C", 0.3333, 0.5, 0.4773], ["C", 0.5, 0.8333, 0.4773], ["C", 0.5, 0.3333, 0.4773], ["C", 0.6667, 0.6667, 0.4773], ["C", 0.8333, 0.0, 0.4773], ["C", 0.6667, 0.1667, 0.4773], ["C", 0.8333, 0.5, 0.4773], ["C", 0.0, 0.8333, 0.4773], ["C", 0.0, 0.3333, 0.4773], ["Si", 0.1667, 0.6667, 0.4359], ["Si", 0.3333, 0.0, 0.4359], ["Si", 0.1667, 0.1667, 0.4359], ["Si", 0.3333, 0.5, 0.4359], ["Si", 0.5, 0.8333, 0.4359], ["Si", 0.5, 0.3333, 0.4359], ["Si", 0.6667, 0.6667, 0.4359], ["Si", 0.8333, 0.0, 0.4359], ["Si", 0.6667, 0.1667, 0.4359], ["Si", 0.8333, 0.5, 0.4359], ["Si", 0.0, 0.8333, 0.4359], ["Si", 0.0, 0.3333, 0.4359], ["C", 1.0, 0.5, 0.4222], ["C", 0.1667, 0.8333, 0.4222], ["C", 0.0, 0.0, 0.4222], ["C", 0.1667, 0.3333, 0.4222], ["C", 0.3333, 0.6667, 0.4222], ["C", 0.3333, 0.1667, 0.4222], ["C", 0.5, 0.5, 0.4222], ["C", 0.6667, 0.8333, 0.4222], ["C", 0.5, 1.0, 0.4222], ["C", 0.6667, 0.3333, 0.4222], ["C", 0.8333, 0.6667, 0.4222], ["C", 0.8333, 0.1667, 0.4222], ["Si", 1.0, 0.5, 0.3806], ["Si", 0.1667, 0.8333, 0.3806], ["Si", 0.0, 0.0, 0.3806], ["Si", 0.1667, 0.3333, 0.3806], ["Si", 0.3333, 0.6667, 0.3806], ["Si", 0.3333, 0.1667, 0.3806], ["Si", 0.5, 0.5, 0.3806], ["Si", 0.6667, 0.8333, 0.3806], ["Si", 0.5, 1.0, 0.3806], ["Si", 0.6667, 0.3333, 0.3806], ["Si", 0.8333, 0.6667, 0.3806], ["Si", 0.8333, 0.1667, 0.3806], ["C", 0.1667, 0.6667, 0.3667], ["C", 0.3333, 0.0, 0.3667], ["C", 0.1667, 0.1667, 0.3667], ["C", 0.3333, 0.5, 0.3667], ["C", 0.5, 0.8333, 0.3667], ["C", 0.5, 0.3333, 0.3667], ["C", 0.6667, 0.6667, 0.3667], ["C", 0.8333, 0.0, 0.3667], ["C", 0.6667, 0.1667, 0.3667], ["C", 0.8333, 0.5, 0.3667], ["C", 0.0, 0.8333, 0.3667], ["C", 0.0, 0.3333, 0.3667], ["H", 0.1667, 0.6667, 0.3432], ["H", 0.3333, 0.0, 0.3432], ["H", 0.1667, 0.1667, 0.3432], ["H", 0.3333, 0.5, 0.3432], ["H", 0.5, 0.8333, 0.3432], ["H", 0.5, 0.3333, 0.3432], ["H", 0.6667, 0.6667, 0.3432], ["H", 0.8333, 0.0, 0.3432], ["H", 0.6667, 0.1667, 0.3432], ["H", 0.8333, 0.5, 0.3432], ["H", 0.0, 0.8333, 0.3432], ["H", 0.0, 0.3333, 0.3432], ["Si", 0.9985, 0.4999, 0.9984], ["Si", 0.1681, 0.836, 0.9979], ["Si", 0.9972, 0.9988, 0.001], ["Si", 0.1635, 0.3321, 0.0014], ["Si", 0.3311, 0.6645, 0.9989], ["Si", 0.3312, 0.1661, 0.9992], ["Si", 0.499, 0.5009, 0.9988], ["Si", 0.6659, 0.8341, 0.0], ["Si", 0.4965, 0.9979, 0.002], ["Si", 0.6638, 0.3312, 0.9999], ["Si", 0.8304, 0.6637, 0.0004], ["Si", 0.833, 0.1671, 0.0015], ["C", 0.1662, 0.6679, 0.012], ["C", 0.331, 0.0001, 0.0139], ["C", 0.1647, 0.1651, 0.0139], ["C", 0.3332, 0.5002, 0.0132], ["C", 0.4975, 0.8306, 0.0135], ["C", 0.4984, 0.3341, 0.0126], ["C", 0.6647, 0.6659, 0.0136], ["C", 0.832, 0.9995, 0.0145], ["C", 0.6643, 0.1662, 0.0145], ["C", 0.8312, 0.498, 0.0131], ["C", 0.9994, 0.8314, 0.0129], ["C", 0.9989, 0.335, 0.0142], ["Si", 0.1667, 0.6671, 0.0544], ["Si", 0.3323, 0.9998, 0.0552], ["Si", 0.1662, 0.166, 0.0553], ["Si", 0.3338, 0.5005, 0.055], ["Si", 0.4994, 0.8322, 0.0552], ["Si", 0.4997, 0.3336, 0.0548], ["Si", 0.666, 0.6662, 0.0551], ["Si", 0.8331, 0.9997, 0.0556], ["Si", 0.6662, 0.1669, 0.0556], ["Si", 0.8329, 0.4994, 0.0549], ["Si", 0.0002, 0.8328, 0.0549], ["Si", 0.9997, 0.334, 0.0553], ["C", 0.1667, 0.5, 0.069], ["C", 0.3333, 0.8333, 0.069], ["C", 0.1667, 1.0, 0.069], ["C", 0.3333, 0.3333, 0.069], ["C", 0.5, 0.6667, 0.069], ["C", 0.5, 0.1667, 0.069], ["C", 0.6667, 0.5, 0.069], ["C", 0.8333, 0.8333, 0.069], ["C", 0.6667, 1.0, 0.069], ["C", 0.8333, 0.3333, 0.069], ["C", 0.0, 0.6667, 0.069], ["C", 0.0, 0.1667, 0.069], ["Si", 0.1667, 0.5, 0.1106], ["Si", 0.3333, 0.8333, 0.1106], ["Si", 0.1667, 1.0, 0.1106], ["Si", 0.3333, 0.3333, 0.1106], ["Si", 0.5, 0.6667, 0.1106], ["Si", 0.5, 0.1667, 0.1106], ["Si", 0.6667, 0.5, 0.1106], ["Si", 0.8333, 0.8333, 0.1106], ["Si", 0.6667, 1.0, 0.1106], ["Si", 0.8333, 0.3333, 0.1106], ["Si", 0.0, 0.6667, 0.1106], ["Si", 0.0, 0.1667, 0.1106], ["C", 0.1667, 0.6667, 0.1244], ["C", 0.3333, 0.0, 0.1244], ["C", 0.1667, 0.1667, 0.1244], ["C", 0.3333, 0.5, 0.1244], ["C", 0.5, 0.8333, 0.1244], ["C", 0.5, 0.3333, 0.1244], ["C", 0.6667, 0.6667, 0.1244], ["C", 0.8333, 0.0, 0.1244], ["C", 0.6667, 0.1667, 0.1244], ["C", 0.8333, 0.5, 0.1244], ["C", 0.0, 0.8333, 0.1244], ["C", 0.0, 0.3333, 0.1244], ["Si", 0.1667, 0.6667, 0.1659], ["Si", 0.3333, 0.0, 0.1659], ["Si", 0.1667, 0.1667, 0.1659], ["Si", 0.3333, 0.5, 0.1659], ["Si", 0.5, 0.8333, 0.1659], ["Si", 0.5, 0.3333, 0.1659], ["Si", 0.6667, 0.6667, 0.1659], ["Si", 0.8333, 0.0, 0.1659], ["Si", 0.6667, 0.1667, 0.1659], ["Si", 0.8333, 0.5, 0.1659], ["Si", 0.0, 0.8333, 0.1659], ["Si", 0.0, 0.3333, 0.1659], ["C", 1.0, 0.5, 0.1796], ["C", 0.1667, 0.8333, 0.1796], ["C", 0.0, 0.0, 0.1796], ["C", 0.1667, 0.3333, 0.1796], ["C", 0.3333, 0.6667, 0.1796], ["C", 0.3333, 0.1667, 0.1796], ["C", 0.5, 0.5, 0.1796], ["C", 0.6667, 0.8333, 0.1796], ["C", 0.5, 1.0, 0.1796], ["C", 0.6667, 0.3333, 0.1796], ["C", 0.8333, 0.6667, 0.1796], ["C", 0.8333, 0.1667, 0.1796], ["Si", 1.0, 0.5, 0.2211], ["Si", 0.1667, 0.8333, 0.2211], ["Si", 0.0, 0.0, 0.2211], ["Si", 0.1667, 0.3333, 0.2211], ["Si", 0.3333, 0.6667, 0.2211], ["Si", 0.3333, 0.1667, 0.2211], ["Si", 0.5, 0.5, 0.2211], ["Si", 0.6667, 0.8333, 0.2211], ["Si", 0.5, 1.0, 0.2211], ["Si", 0.6667, 0.3333, 0.2211], ["Si", 0.8333, 0.6667, 0.2211], ["Si", 0.8333, 0.1667, 0.2211], ["C", 0.1667, 0.6667, 0.235], ["C", 0.3333, 0.0, 0.235], ["C", 0.1667, 0.1667, 0.235], ["C", 0.3333, 0.5, 0.235], ["C", 0.5, 0.8333, 0.235], ["C", 0.5, 0.3333, 0.235], ["C", 0.6667, 0.6667, 0.235], ["C", 0.8333, 0.0, 0.235], ["C", 0.6667, 0.1667, 0.235], ["C", 0.8333, 0.5, 0.235], ["C", 0.0, 0.8333, 0.235], ["C", 0.0, 0.3333, 0.235], ["H", 0.1667, 0.6667, 0.2585], ["H", 0.3333, 0.0, 0.2585], ["H", 0.1667, 0.1667, 0.2585], ["H", 0.3333, 0.5, 0.2585], ["H", 0.5, 0.8333, 0.2585], ["H", 0.5, 0.3333, 0.2585], ["H", 0.6667, 0.6667, 0.2585], ["H", 0.8333, 0.0, 0.2585], ["H", 0.6667, 0.1667, 0.2585], ["H", 0.8333, 0.5, 0.2585], ["H", 0.0, 0.8333, 0.2585], ["H", 0.0, 0.3333, 0.2585], ["O", 0.5351, 0.1607, 0.8622], ["O", 0.8742, 0.4233, 0.7713], ["O", 0.4757, 0.5024, 0.7908], ["Ga", 0.8699, 0.1499, 0.7169], ["Ga", 0.8426, 0.589, 0.8257], ["Ga", 0.1065, 0.224, 0.935], ["O", 0.4933, 0.6796, 0.6861], ["O", 0.2896, 0.1927, 0.8615], ["Ga", 0.5635, 0.9072, 0.7623], ["O", 0.9991, 0.489, 0.6392], ["O", 0.405, 0.9218, 0.772], ["O", 0.4081, 0.1633, 0.8053], ["Ga", 0.4009, 0.3003, 0.7792], ["Ga", 0.6926, 0.2081, 0.8861], ["O", 0.2627, 0.9024, 0.8429], ["O", 0.3353, 0.6627, 0.9619], ["O", 0.3381, 0.8537, 0.6985], ["Ga", 0.1823, 0.2477, 0.7216], ["Y", 0.3926, 0.8518, 0.9279], ["O", 0.3261, 0.1655, 0.9635], ["O", 0.4386, 0.7341, 0.7437], ["O", 0.515, 0.4818, 0.8957], ["O", 0.7883, 0.387, 0.9051], ["O", 0.6727, 0.835, 0.964], ["Ga", 0.4819, 0.6096, 0.7246], ["O", 0.724, 0.083, 0.749], ["O", 0.956, 0.0164, 0.8617], ["Ga", 0.6685, 0.1557, 0.9496], ["Ga", 0.1335, 0.1518, 0.8366], ["Ga", 0.9508, 0.856, 0.7175], ["O", 0.5417, 0.509, 0.637], ["O", 0.9967, 0.9918, 0.6367], ["O", 0.1437, 0.8448, 0.7837], ["Y", 0.0259, 0.4713, 0.9192], ["O", 0.1672, 0.3407, 0.966], ["O", 0.8269, 0.1673, 0.966], ["Ga", 0.6428, 0.6726, 0.7816], ["Ga", 0.9791, 0.8226, 0.658], ["Ga", 0.3218, 0.4915, 0.8127], ["O", 0.6792, 0.34, 0.6386], ["O", 0.6601, 0.3209, 0.963], ["O", 0.9908, 0.9914, 0.9644], ["Ga", 0.1122, 0.7167, 0.8573], ["Y", 0.3143, 0.0154, 0.671], ["Ga", 0.025, 0.4552, 0.7987], ["O", 0.9475, 0.2455, 0.8001], ["O", 0.1221, 0.2992, 0.8589], ["O", 0.4875, 0.0033, 0.639], ["O", 0.8201, 0.6633, 0.9639], ["O", 0.3053, 0.9796, 0.9076], ["O", 0.6541, 0.6425, 0.7419], ["O", 0.095, 0.9022, 0.6908], ["O", 0.0055, 0.0244, 0.8058], ["Ga", 0.4788, 0.2696, 0.7145], ["Y", 0.6762, 0.1526, 0.6669], ["O", 0.6074, 0.0683, 0.9143], ["O", 0.8037, 0.7523, 0.9115], ["Ga", 0.3134, 0.9613, 0.8016], ["O", 0.8203, 0.7904, 0.6862], ["O", 0.957, 0.2354, 0.9159], ["O", 0.2173, 0.5551, 0.7925], ["O", 0.3246, 0.438, 0.7145], ["Y", 0.6792, 0.4952, 0.9289], ["Ga", 0.3402, 0.0568, 0.8712], ["O", 0.0068, 0.5675, 0.8283], ["Ga", 0.7077, 0.5043, 0.6603], ["Y", 0.7732, 0.5135, 0.7328], ["Ga", 0.9857, 0.4804, 0.6794], ["Ga", 0.6772, 0.8296, 0.6757], ["O", 0.7955, 0.1553, 0.8617], ["O", 0.2992, 0.198, 0.6971], ["O", 0.5482, 0.3321, 0.7516], ["O", 0.1834, 0.8524, 0.9613], ["O", 0.0268, 0.1561, 0.6932], ["O", 0.2444, 0.4121, 0.9138], ["Ga", 0.5869, 0.2339, 0.8244], ["Ga", 0.0038, 0.1541, 0.6542], ["O", 0.4693, 0.7078, 0.9096], ["Y", 0.365, 0.3946, 0.667], ["O", 0.6738, 0.8448, 0.6367], ["O", 0.1499, 0.8402, 0.638], ["O", 0.8376, 0.6675, 0.6361], ["O", 0.5227, 0.1481, 0.6965], ["Ga", 0.9589, 0.1765, 0.8794], ["O", 0.2305, 0.2906, 0.8062], ["O", 0.0282, 0.2499, 0.7438], ["O", 0.5007, 0.9998, 0.966], ["O", 0.6593, 0.1267, 0.807], ["O", 0.9452, 0.9564, 0.7496], ["O", 0.6873, 0.7918, 0.8565], ["O", 0.3833, 0.5336, 0.8514], ["O", 0.5036, 0.5051, 0.9615], ["Ga", 0.8592, 0.8261, 0.8745], ["O", 0.1626, 0.319, 0.6383], ["O", 0.5816, 0.4462, 0.6929], ["O", 0.9685, 0.719, 0.7409], ["O", 0.125, 0.0896, 0.9151], ["O", 0.9958, 0.5046, 0.9629], ["Ga", 0.3917, 0.5532, 0.9374], ["O", 0.1521, 0.6644, 0.8921], ["Ga", 0.3259, 0.7019, 0.6777], ["Ga", 0.8287, 0.8336, 0.9479], ["Ga", 0.2102, 0.0152, 0.939], ["Y", 0.7785, 0.0047, 0.8254], ["O", 0.7262, 0.0034, 0.6924], ["Ga", 0.787, 0.2255, 0.7766], ["Y", 0.2316, 0.7538, 0.7399], ["O", 0.861, 0.3022, 0.6974], ["O", 0.8627, 0.5527, 0.6871], ["O", 0.9359, 0.7251, 0.8566], ["O", 0.8526, 0.1638, 0.6368], ["O", 0.3385, 0.1885, 0.6382], ["O", 0.158, 0.5766, 0.6989], ["Ga", 0.9815, 0.8529, 0.7776], ["Ga", 0.3115, 0.371, 0.8782], ["O", 0.645, 0.8429, 0.7912], ["Ga", 0.5345, 0.6522, 0.8772], ["Ga", 0.0686, 0.1774, 0.7774], ["O", 0.3273, 0.6537, 0.6395], ["O", 0.6755, 0.4255, 0.8275], ["O", 0.2349, 0.1899, 0.7566], ["O", 0.8189, 0.7005, 0.7967]]}, "definitions": "The barrier for holes is the channel's valence edge less the insulator's, and that for electrons is the insulator's conduction edge less the channel's. By our own rule, the glass's valence edge passes over one filled level for every 20 anions, which in oxides usually puts it 0.2 to 0.7 eV under the highest, and with nitrogen can put it further. Its conduction edge passes over up to as many empty levels that are spread over fewer than ten atoms.", "run_times": ["r²SCAN and HSE06 on the channel's crystal (8 atoms): 8 s on 16 vCPUs (Intel Xeon).", "melt, quench and vibrations of the glass with PET-MAD, 6 runs (115 atoms): 2,628 to 3,649 s each on 4 vCPUs (AMD EPYC).", "r²SCAN relaxation of the glass in the DFT code, 6 runs (115 atoms): 201 to 495 s each on 16 vCPUs (AMD EPYC).", "levels of the glass in the DFT code, once with HSE06 and twice with dielectric-dependent PBE0, 6 runs (115 atoms): 337 to 720 s each on 16 vCPUs (AMD EPYC, Intel Xeon).", "melt and quench of the insulator on the channel with PET-MAD, 10 runs (290 atoms): 922 to 2,037 s each on 16 vCPUs (AMD EPYC, Intel Xeon).", "r²SCAN relaxation of the stack in the DFT code, 10 runs (386 atoms): 173 to 498 s each on 16 vCPUs (AMD EPYC, Intel Xeon)."]}